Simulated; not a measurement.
{"formula": "HgSn2I4", "space_group": "R-3m", "property": "relaxed structure and formation energy", "method": {"name": "r²SCAN+rVV10", "program": "our DFT code", "known_error": "On layered crystals in our tests, it missed measured formation enthalpies by 0.08 eV per atom and volumes by 1.9% on average. Its competing phases and elements may have used any of our builds. Put on one zero, their energies agreed within 0.13 meV per atom in nine of ten, but about one magnetic run in fifty ended in another state."}, "notes": ["The values with spin–orbit coupling rest on a further run, with no atom moved. All the others leave it out. In our tests on six compounds, our DFT code and VASP differed by 0.01 eV per atom on average in the coupling's effect on the formation energy.", "The hull is built from a list of measured and predicted phases of these elements, in the same method. Most of those were relaxed by a learned potential and then loosely by DFT, which in a few left the potential's cell as it was.", "A label such as I1 counts that element's sites, in the structure's order.", "Our list of phases has no other structure of this formula, so none was compared.", "The gap of a halide in r²SCAN+rVV10 is typically 25 to 35% too narrow, by our tests.", "With spin–orbit coupling a gap in r²SCAN+rVV10 is usually too narrow, so it needn't be nearer the real one than the gap without."], "values": {"formation_energy_eV_per_atom": -0.393, "energy_above_hull_meV_per_atom": 55, "cohesive_energy_eV_per_atom": 2.32, "band_gap_eV": 1.77, "gap_is_direct": true, "least_direct_gap_eV": 1.77, "density_g_per_cm3": 5.55, "volume_Å3_per_atom": 40.43, "magnetic_order": "none", "formation_energy_with_spin_orbit_eV_per_atom": -0.364, "band_gap_with_spin_orbit_eV": 1.61, "least_direct_gap_with_spin_orbit_eV": 1.61, "dimensions_of_bonding": 2, "is_polar": false, "nearest_neighbours_Å": {"Sn–I": 3.18, "Hg–I": 3.84}, "neighbours": {"Hg": "6 I at 3.84 Å", "Sn": "6 I at 3.18 Å [SnI₆ octahedron]", "I1": "3 Sn at 3.18 Å", "I2": "3 Sn at 3.18 Å and 3 Hg at 3.84 Å"}, "lowest_mixture_of_other_formulas": [{"formula": "SnI2", "space_group": "P3m1", "share_of_atoms": 0.857, "formation_energy_eV_per_atom": -0.523, "structure_is_by_analogy": true}, {"formula": "Hg", "share_of_atoms": 0.143}], "energy_above_that_mixture_meV_per_atom": 55}, "structure": {"cell": {"a": 4.444, "c": 49.647}, "sites": [["Hg", "3a", 0, 0, 0], ["Sn", "6c", 0, 0, 0.4288], ["I", "6c", 0, 0, 0.1333], ["I", "6c", 0, 0, 0.2757]], "relaxed_in": "r²SCAN+rVV10", "before_relaxation": {"source": "a calculated one from the Alexandria database", "space_group": "R-3m", "cell": {"a": 4.544, "c": 53.602}, "sites": [["Hg", "3a", 0, 0, 0], ["Sn", "6c", 0, 0, 0.4299], ["I", "6c", 0, 0, 0.1313], ["I", "6c", 0, 0, 0.2715]]}}, "notes_on_the_results": {"notes": ["DFT reaches this structure both by itself and after a learned potential has taken the relaxation's first steps. No distortion of lower symmetry was looked for, except any that an order of spins or orbitals brings, so the crystal may be unstable against one.", "Through its 6 I, Hg shares edges with 6 Hg and 6 Sn, and corners with 6 Sn. Through its 6 I, Sn shares edges with 3 Hg and 6 Sn, and corners with 3 Hg.", "The strongest bonds, judged by their lengths, form layers, and the shortest contact between those is I–I at 4.19 Å.", "The formation energy is relative to solid Hg, grey Sn and solid I₂.", "No moments survive from a start with parallel spins.", "The band gap is direct, at the zone-boundary point k = (0, 0, 1.5). Here k is in the reciprocal axes of the conventional cell."]}, "run_times": {"relaxation_and_ground_state": ["The learned potential PET-MAD, first guess at the structure, which DFT may not use (7 atoms): 11 s on 4 vCPUs (AMD EPYC).", "Our DFT code, r²SCAN+rVV10 single point, 3 runs (7 atoms): from 9 s (25 k-points) to 15 s (25 k-points, spin-polarised) on 4 vCPUs (Intel Xeon), summing to 36 s.", "Our DFT code, r²SCAN+rVV10 relaxation, 3 runs (7 atoms): from 12 s (25 k-points, 3 steps) to 18 s (49 k-points, 6 steps) on 4 vCPUs (Intel Xeon), summing to 43 s.", "Our DFT code, r²SCAN+rVV10 relaxation (7 atoms, 169 k-points, 6 steps): 23 s on 16 vCPUs (Intel Xeon).", "Our DFT code, r²SCAN+rVV10 single point with band energies, 2 runs (7 atoms, 49 k-points): 7 s (bands at 3 k-points) and 17 s (bands at 29 k-points) on 4 vCPUs (Intel Xeon).", "Our DFT code, r²SCAN+rVV10+SOC single point with band energies (7 atoms, 25 k-points, bands at 7 k-points): 12 s on 4 vCPUs (Intel Xeon).", "Our DFT code, r²SCAN+rVV10+SOC single point with band energies (7 atoms, 25 k-points, with a search for the band edges over many further k-points): 13 s on 16 vCPUs (Intel Xeon).", "Together these used 18 vCPU-minutes."]}}